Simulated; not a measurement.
{"formula": "La2O2(SO4)", "space_group": "C2/c", "property": "relaxed structure and formation energy", "method": {"name": "r²SCAN", "program": "dft", "known_error": "On oxides and halides in our tests, it missed measured formation enthalpies by 0.07 eV per atom and volumes by 1% on average. Its competing phases and elements may have used one too. Put on one zero, their energies agreed within 0.13 meV per atom in nine of ten, but about one magnetic run in fifty ended in another state."}, "notes": ["A learned potential took the relaxation's first steps, and DFT finished it. No distortion of lower symmetry was looked for, except any that an order of spins or orbitals brings, so the crystal may be unstable against one.", "The hull is built from a list of measured and predicted phases of these elements, in the same method. Most of those were relaxed by a learned potential and then loosely by DFT, which in a few left the potential's cell as it was.", "A label such as O1 counts that element's sites, in the structure's order.", "The formation energy is relative to double hcp La, orthorhombic S₈ and O₂ molecules.", "The gap in r²SCAN is typically 20 to 30% too narrow, by our tests."], "values": {"formation_energy_eV_per_atom": -2.959, "energy_above_hull_meV_per_atom": 0, "cohesive_energy_eV_per_atom": 6.05, "band_gap_eV": 5.29, "gap_is_direct": false, "least_direct_gap_eV": 5.49, "density_g_per_cm3": 5.44, "volume_Å3_per_atom": 13.77, "magnetic_order": "none", "dimensions_of_bonding": 3, "is_polar": false, "nearest_neighbours_Å": {"S–O": 1.47, "La–O": 2.38}, "neighbours": {"La": "8 O at 2.38 to 2.84 Å [1 more O at 3.40 Å]", "S": "4 O (2 at 1.47 and 2 at 1.49 Å)", "O1": "1 S at 1.49 Å and 2 La at 2.67 and 2.68 Å", "O2": "1 S at 1.47 Å and 2 La at 2.83 and 2.84 Å", "O3": "4 La at 2.38 to 2.44 Å"}, "shortest_distances_of_other_pairs_Å": {"La–La": 3.74}, "lowest_mixture_of_other_formulas": [{"formula": "La2(SO4)3", "space_group": "C2/c", "share_of_atoms": 0.63, "formation_energy_eV_per_atom": -2.341, "structure_is_by_analogy": true}, {"formula": "La2O3", "space_group": "P-3m1", "share_of_atoms": 0.37, "formation_energy_eV_per_atom": -3.683, "structure_is_from": "the Materials Project"}], "energy_above_that_mixture_meV_per_atom": -121}, "measured": ["Measured: band gap 5.3 eV (monoclinic).", "Measured: density 5.56 g/cm³ (directly measured density, not X-ray).", "Measured: density 5.58 g/cm³ (X-ray density)."], "structure": {"cell": {"a": 14.409, "b": 4.288, "c": 8.389, "beta": 107.05}, "sites": [["La", "8f", 0.1673, 0.0057, 0.0836], ["S", "4e", 0, 0.442, 0.25], ["O", "8f", 0.001, 0.2387, 0.3941], ["O", "8f", 0.0888, 0.3657, 0.7931], ["O", "8f", 0.2473, 0.4869, 0.6236]], "relaxed_in": "r²SCAN", "before_relaxation": {"source": "a calculated one from the Materials Project", "space_group": "C2/c", "cell": {"a": 14.371, "b": 4.28, "c": 8.373, "beta": 107.07}, "sites": [["La", "8f", 0.1673, 0.0059, 0.0836], ["S", "4e", 0, 0.442, 0.25], ["O", "8f", 0.0009, 0.2387, 0.3939], ["O", "8f", 0.0887, 0.3661, 0.7932], ["O", "8f", 0.2473, 0.4868, 0.6236]]}}, "notes_on_the_results": {"notes": ["Through its 8 O, La shares edges with 7 La, and corners with 2 La and 4 S. Through its 4 O, S shares corners with 8 La.", "Learned potentials relaxed some other structures of this formula and put them higher, and DFT didn't calculate them. The nearest is in space group I-42m, and is estimated to lie about 80 meV per atom higher.", "The relaxed crystal is itself among the listed phases, one from the Materials Project, and the Materials Project or the COD lists a sample in its space group.", "No moments survive from a start with parallel spins.", "The band gap is indirect, from a point near k = (0.55, 0.3, −0.4) to Γ. The least direct gap lies at Γ. Here k is in the reciprocal axes of the conventional cell."]}, "run_times": {"relaxation_and_ground_state": ["r²SCAN single point (18 atoms, 36 k-points, spin-polarised): 12 s on 4 vCPUs (AMD EPYC).", "r²SCAN single point (18 atoms, 200 k-points): 8 s on 16 vCPUs (AMD EPYC).", "r²SCAN relaxation (18 atoms, 36 k-points, 6 steps): 7 s on 16 vCPUs (AMD EPYC).", "r²SCAN single point with band energies (18 atoms, 36 k-points, bands at 99 k-points): 11 s on 16 vCPUs (AMD EPYC).", "r²SCAN single point with band energies (18 atoms, 36 k-points, bands at 35 k-points): 16 s on 4 vCPUs (AMD EPYC).", "Together these used 8.8 vCPU-minutes."]}}